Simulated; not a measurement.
{"formula": "SrBiO2I", "space_group": "Cmcm", "property": "phonon spectrum", "method": {"name": "harmonic phonons by finite displacements in r²SCAN", "program": "The DFT code for the forces and phonopy 4.13 for the interpolation, with our own scripts for the force constants and sums", "known_error": "In our tests of r²SCAN on insulators without moments, the highest optical frequency at Γ, without any longitudinal shift, was typically 1.3% from the measured one (91 crystals) and the entropy at 298 K 1.2% (62), with nine in ten within about 6 and 4%, but one soft polar mode was 30% too low."}, "notes": ["The force constants are from frozen waves at 6 distinct wavevectors, on a superlattice that is at least 11 Å across.", "The LO–TO splitting is from Born charges and ε∞ found by perturbation theory with r²SCAN.", "The optical frequencies at Γ are without the shift of the longitudinal modes.", "The sums over the modes are given whether or not the crystal survives to each temperature, and leave out anharmonicity and thermal expansion.", "An instability between the calculated wavevectors could be missed, as could a weak one to a uniform strain.", "The Debye temperature is that of a Debye spectrum with the same mean frequency, and can lie far from the usual one, which rests on the sound waves.", "The dispersion's lines are in the reciprocal axes of the conventional cell, and run from Γ up to the wave that doubles the primitive cell. A point with * is interpolated, which is least sure for the lowest branches, and can make a real mode imaginary. At ζ = 0 the longitudinal modes have their shift for that direction.", "Wavevectors q are in the reciprocal axes of the conventional cell. After ≡ comes the shortest equivalent one.", "The vibrations are calculated without spin–orbit coupling, which can shift them with such heavy atoms.", "The remaining notes are on the crystal's structure and ground state.", "With spin–orbit coupling a gap in r²SCAN is usually too narrow, so it needn't be nearer the real one than the gap without."], "values": {"has_imaginary_modes": false, "highest_frequency_cm-1": 563, "optical_frequencies_at_gamma_cm-1": [54, 60, 61, 72, 80, 83, 84, 103, 120, 122, 123, 124, 167, 168, 181, 212, 247, 261, 291, 325, 360, 391, 392, 426, 463, 524, 537], "highest_longitudinal_frequency_at_gamma_cm-1": 563, "frequencies_at_zone_boundary_cm-1": {"q = (1, 0, 0) ≡ (0, 1, 0)": [27, 32, 45, 49, 53, 61, 72, 80, 82, 84, 101, 121, 121, 123, 130, 168, 168, 182, 211, 247, 261, 293, 325, 360, 392, 425, 426, 463, 529, 562], "q = (1/2, 1/2, 0)": [41, 52, 54, 56, 60, 68, 69, 72, 73, 79, 86, 110, 124, 134, 149, 153, 160, 177, 224, 249, 280, 305, 362, 371, 397, 440, 446, 473, 505, 531], "q = (1/2, 1/2, 1/2)": [46, 46, 61, 61, 64, 64, 69, 69, 86, 86, 99, 99, 103, 103, 159, 159, 175, 175, 308, 308, 312, 312, 376, 376, 443, 443, 449, 449, 493, 493], "q = (0, 0, 1/2)": [52, 52, 53, 53, 63, 63, 69, 69, 75, 75, 107, 107, 127, 127, 146, 146, 168, 168, 282, 282, 327, 327, 331, 331, 407, 407, 500, 500, 509, 509], "q = (1, 0, 1/2) ≡ (0, 1, 1/2)": [53, 53, 55, 55, 60, 60, 68, 68, 77, 77, 102, 102, 135, 135, 146, 146, 167, 167, 282, 282, 331, 331, 333, 333, 407, 407, 485, 485, 506, 506]}, "dispersion_cm-1": {"(ζ, 0, 0)": {"ζ = 0": [0, 0, 0, 60, 61, 66, 72, 80, 83, 84, 103, 120, 122, 123, 124, 167, 181, 184, 212, 247, 261, 291, 325, 391, 392, 426, 458, 463, 524, 537], "ζ = 1/2*": [41, 51, 55, 58, 59, 69, 69, 72, 72, 79, 86, 112, 122, 135, 149, 153, 160, 177, 223, 249, 280, 304, 362, 371, 397, 440, 446, 472, 507, 531], "ζ = 1": [27, 32, 45, 49, 53, 61, 72, 80, 82, 84, 101, 121, 121, 123, 130, 168, 168, 182, 211, 247, 261, 293, 325, 360, 392, 425, 426, 463, 529, 562]}, "(0, ζ, 0)": {"ζ = 0": [0, 0, 0, 54, 60, 61, 80, 83, 84, 87, 103, 120, 123, 124, 130, 167, 168, 181, 212, 247, 261, 291, 325, 360, 392, 426, 429, 463, 524, 563], "ζ = 1/2*": [18, 21, 31, 50, 58, 60, 80, 82, 83, 84, 102, 121, 123, 123, 130, 168, 168, 182, 211, 247, 261, 292, 325, 360, 392, 426, 427, 463, 526, 563], "ζ = 1": [27, 32, 45, 49, 53, 61, 72, 80, 82, 84, 101, 121, 121, 123, 130, 168, 168, 182, 211, 247, 261, 293, 325, 360, 392, 425, 426, 463, 529, 562]}, "(0, 0, ζ)": {"ζ = 0": [0, 0, 0, 54, 60, 71, 72, 80, 83, 84, 103, 120, 122, 123, 124, 167, 168, 181, 212, 247, 261, 325, 360, 391, 392, 426, 463, 467, 524, 537], "ζ = 1/4*": [26, 27, 52, 58, 60, 68, 74, 75, 78, 82, 94, 117, 125, 126, 128, 162, 164, 178, 246, 270, 275, 329, 346, 370, 398, 420, 478, 480, 519, 529], "ζ = 1/2": [52, 52, 53, 53, 63, 63, 69, 69, 75, 75, 107, 107, 127, 127, 146, 146, 168, 168, 282, 282, 327, 327, 331, 331, 407, 407, 500, 500, 509, 509]}}, "density_of_states": {"bin_width_cm-1": 40, "percent_of_modes": [3, 27, 13, 10, 7, 1, 4, 5, 5, 6, 4, 6, 5, 3, 0]}, "mean_frequency_cm-1": 212, "mean_frequency_by_element_cm-1": {"Sr": 129, "Bi": 113, "O": 376, "I": 66}, "debye_temperature_of_the_mean_frequency_K": 407, "widest_gap_cm-1": 27, "branch_groups": [{"branches": 18, "range_cm-1": [0, 184], "kinetic_energy_percent": {"I": 33, "Sr": 32, "Bi": 32}}, {"branches": 12, "range_cm-1": [211, 563], "kinetic_energy_percent": {"O": 96}}], "zero_point_energy_meV_per_atom": 39.4, "vibrational_free_energy_meV_per_atom": {"50 K": 38, "100 K": 33, "200 K": 13, "298 K": -17, "600 K": -151, "1000 K": -386}, "vibrational_entropy_J_per_K_mol_atoms": {"50 K": 5.6, "100 K": 13.5, "200 K": 25.3, "298 K": 33.7, "600 K": 50.0, "1000 K": 62.5}, "isochoric_heat_capacity_J_per_K_mol_atoms": {"50 K": 8.7, "100 K": 14.1, "200 K": 19.8, "298 K": 22.1, "600 K": 24.1, "1000 K": 24.6}, "isochoric_specific_heat_at_298_K_J_per_g_K": 0.243, "mean_on_site_force_constant_N_per_m": {"Sr": 100, "Bi": 235, "O": 144, "I": 35}, "rms_displacement_along_one_axis_at_298_K_Å": {"Sr": 0.1, "Bi": 0.091, "O": 0.102, "I": 0.127}, "rms_displacement_along_one_axis_at_0_K_Å": {"Sr": 0.042, "Bi": 0.032, "O": 0.059, "I": 0.046}, "rms_displacement_by_axis_at_298_K_Å": {"Sr": {"a": 0.096, "b": 0.109, "c": 0.095}, "Bi": {"a": 0.093, "b": 0.098, "c": 0.08}, "O": {"a": 0.091, "b": 0.123, "c": 0.09}, "I": {"a": 0.129, "b": 0.134, "c": 0.119}}}, "structure": {"cell": {"a": 5.906, "b": 13.7, "c": 5.765}, "sites": [["Sr", "4c", 0, 0.093, 0.25], ["Bi", "4c", 0, 0.427, 0.25], ["O", "8e", 0.27, 0, 0], ["I", "4c", 0, 0.7558, 0.25]], "relaxed_in": "r²SCAN", "starting_structure": "a measured one from the Crystallography Open Database"}, "ground_state": {"method": "r²SCAN", "program": "dft", "energy_above_hull_meV_per_atom": 0, "magnetic_order": "none"}, "notes_on_the_results": {"notes": ["The zone's boundary is listed only where a wave doubles the cell. The softest mode there has 63% of its kinetic energy on Bi and 28% on Sr, and moves the atoms mostly along a.", "The remaining notes are on the crystal's structure and ground state.", "Without spin–orbit coupling, a wide gap in r²SCAN of an oxide of Bi is typically within about 10% of the measured edge of absorption."]}, "run_times": {"this_property": ["r²SCAN single point, 11 runs (10 atoms, 96 k-points): 15 to 35 s each on 4 vCPUs (AMD EPYC), summing to 5.5 min.", "r²SCAN single point, 32 runs (20 atoms, 48 k-points): 17 to 25 s each on 16 vCPUs (AMD EPYC), summing to 11 min.", "r²SCAN DFPT permittivity and Born charges with their ground state (10 atoms, 36 k-points, further k-points of its own for the field's response): 12 s on 16 vCPUs (AMD EPYC).", "phonopy, phonon spectrum and thermal properties from given force constants (10 atoms): 3 s on 4 vCPUs (AMD EPYC).", "phonopy, phonon density of states from given force constants (10 atoms): 2 s on 4 vCPUs (AMD EPYC).", "phonopy, phonon dispersion from given force constants (10 atoms): 2 s on 4 vCPUs (AMD EPYC).", "Together these used 3.3 vCPU-hours."]}}